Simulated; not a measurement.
{"formula": "HfCu2P2", "space_group": "P-3m1", "property": "Seebeck coefficient against doping and temperature", "of": {"carriers": "holes"}, "method": {"name": "Boltzmann equation at a constant relaxation time, on HSE06's bands with spin–orbit coupling, as our own script fitted them to its levels and r²SCAN's", "program": "The DFT code and BoltzTraP2 26.3.1", "known_error": "In our tests on five undoped semimetals at 300 K, it had the wrong sign in two, and missed the measured coefficients by 8 to 79 μV/K, while it gave another, Fe₂VAl, a false gap of about 1 eV. In later tests with the DFT code on ScAs and WSi₂, whose bands overlap by over 1 eV, it had the right signs, and missed their small coefficients by up to 7 μV/K. Our only test on a doped crystal whose bands overlap by over 0.1 eV in r²SCAN was Cu₃SbSe₄, which is really a semiconductor, and there it missed measured coefficients by up to 370 μV/K."}, "notes": ["Each mass is that of one parabolic band with as many holes and the same conductivity or Seebeck coefficient. Those are of the holes alone, and count the undoped crystal's own among them.", "The values without an axis are for grains of all orientations side by side.", "While one sign of carrier conducts, the coefficient depends on how the relaxation time changes with energy, and not on its length. The second set of values has scattering in proportion to the density of states, which in doped crystals missed measurements by more, nearly always falling short, and sometimes had the wrong sign. Among undoped semimetals it had the measured sign in CoSi, NbP, NbAs, TaAs and ScAs, but on r²SCAN's bands not in Fe₂VAl.", "Doping only moves the Fermi level in the static crystal's bands, which is crude at 10²¹ per cm³. Phonon drag and polarons are left out, and whether the crystal can be so doped or so heated isn't calculated."], "caution": "Some of these results are doubtful; see the notes after them.", "values": {"seebeck_coefficient_microvolt_per_K": null}, "structure": {"cell": {"a": 3.782, "c": 6.134}, "sites": [["Hf", "1a", 0, 0, 0], ["Cu", "2d", "1/3", "2/3", 0.3646], ["P", "2d", "1/3", "2/3", 0.7527]], "relaxed_in": "r²SCAN", "starting_structure": "a calculated one from the Materials Project"}, "ground_state": {"method": "r²SCAN", "program": "dft", "energy_above_hull_meV_per_atom": 0, "magnetic_order": "none"}, "notes_on_the_results": {"notes": ["The fit to HSE06's levels misses by more than our check allows. So the figures are only a guide, and aren't counted as this crystal's values.", "The bands are r²SCAN's, corrected by a fit to HSE06's own levels at 88 k-points. Near the edges the fit misses a point that is left out of it by about 47 meV, on average.", "The bands have an overlap of 0.85 eV, against an overlap of 0.86 eV in r²SCAN with spin–orbit coupling. A narrow gap or an overlap can change much with the method, and these results with it.", "Within 0.3 eV of their top, the valence bands have maxima at a point near k = (0, 0, 0.05) (2 valleys) and at a point near k = (0, 0, 0.05) (2 valleys, 0.14 eV lower). Here k is in the reciprocal axes of the conventional cell. Near the valence band's top the fit misses one of HSE06's own levels by 127 meV, so a valley there may be only the fit's, and the holes' masses and coefficients may be well off. Valleys with a barrier of under 15 meV between them count as one.", "BoltzTraP2 interpolated the bands from 573 k-points that symmetry leaves distinct, and misses further points in and around the overlap by about 9 meV.", "If the real crystal has a gap, even HSE06 may leave it too narrow or closed, since the structure was relaxed without one, which can move the bonds that set it.", "The undoped crystal's own electrons and holes change the coefficient by 10 μV/K or more up to 10²¹ per cm³ at 300 K, up to 10²¹ at 600 K and up to 10²¹ at 900 K, and the second set's often at heavier doping and lower temperature too. Those values, of which some even have their sign reversed, hang on the overlap, and on giving electrons and holes the same relaxation time.", "The undoped values hang on the overlap, and the coefficient above all on the assumption that electrons and holes have the same relaxation time. At 300, 600 and 900 K the two sets disagree even in its sign, so the bands alone don't settle it.", "The highest power factor is sought among the dopings of 10¹⁷ to 10²¹ per cm³ that give the coefficient the carriers' own sign, and leave the Fermi level within 0.5 eV of the overlap. At 300, 600 and 900 K it is still rising at one of those limits. At 300, 600 and 900 K its coefficient is under 100 μV/K in size, so the carriers' own conduction of heat would leave a poor thermoelectric."]}, "run_times": {"this_property": ["r²SCAN+SOC single point with band energies, 8 runs (5 atoms, 847 k-points): from 9 s (bands at 72 k-points) to 16 s (bands at 125 k-points) on 16 vCPUs (AMD EPYC), summing to 97 s.", "Gaussian-process model of a hybrid's correction to the bands, 5 runs: 1 to 2 s each on 4 vCPUs (AMD EPYC), summing to 9 s.", "HSE06+SOC single point with band energies, 4 runs (5 atoms, 75 k-points, light settings): from 3.9 min (bands at 18 k-points) to 5.5 min (bands at 22 k-points) on 16 vCPUs (AMD EPYC), summing to 17 min.", "BoltzTraP2, band interpolation and Boltzmann transport (5 atoms, 6 bands, 573 irreducible k-points): 9 s on 4 vCPUs (AMD EPYC).", "BoltzTraP2, band interpolation and search for valleys (5 atoms, 6 bands, 573 irreducible k-points): 7 s on 4 vCPUs (AMD EPYC).", "Together these used 5.1 vCPU-hours."]}}